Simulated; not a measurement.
{"formula": "BaGeF6", "space_group": "R-3m", "property": "point defect", "of": {"defect": "As on Ge's site"}, "method": {"name": "DD-RSH-CAM supercell at one k-point, with the atoms held where r²SCAN left them after a search in PBEsol, and corrected for its size", "program": "VASP 6.6.1, with our DFT code for the band gap and the permittivities, and pydefect 0.10.1 for the correction", "known_error": "Seventeen donors' levels were 0.19 eV from measured ones on average, but the six deeper than 0.1 eV were 0.4 off and the worst 1.7."}, "notes": ["Charges from +1 to −1 were calculated, in a supercell of 64 atoms whose images lie 9.7 Å apart. There, at one mean-value k-point, away from Γ, VASP relaxed ten defect structures with PBEsol, and then, with r²SCAN, the best at each charge that the defect held. A relaxation stops, often at its first step in the second functional, once it is predicted to gain under 4 meV more in the first or 8 meV in the second, and that gain is counted. One that runs out of steps may have up to 50 meV left. The size correction (after Kumagai and Oba) uses a static permittivity of 7.4 to 7.7 by axis.", "Only the nearest neighbours are listed, so longer bonds may be left out.", "In our tests on seven alkali halides, DD-RSH-CAM's gap was within 0.45 eV of the measured one in five, and 0.8 and 1.3 eV too wide in the two fluorides. So this gap may be too wide, and levels may lie nearer one edge or both than is given.", "The remaining notes are on the crystal's structure and ground state.", "The gap of a halide in r²SCAN is typically 25 to 35% too narrow, by our tests."], "caution": "Some of these results are doubtful; see the notes after them.", "values": {"host_band_gap_eV": 12.89, "stable_charges": [1, -1], "transition_levels": [{"charges": "+1/-1", "above_valence_band_eV": 8.79, "below_conduction_band_eV": 4.09}]}, "structure": {"cell": {"a": 7.341, "c": 7.107}, "sites": [["Ba", "3a", 0, 0, 0], ["Ge", "3b", 0, 0, 0.5], ["F", "18h", 0.1137, 0.8863, 0.6515]], "relaxed_in": "r²SCAN", "starting_structure": "a measured one from the Crystallography Open Database"}, "ground_state": {"method": "r²SCAN", "program": "our DFT code", "energy_above_hull_meV_per_atom": 0, "magnetic_order": "none"}, "notes_on_the_results": {"notes": ["VASP then ran DD-RSH-CAM on three of the defect's structures and on the perfect cell, with the atoms held. Those are the states that were stable in r²SCAN or might become so, and the hybrid hasn't tested any other charge. The valence-band top is the perfect cell's highest level, moved by r²SCAN's step from its k-point to the true top, and the gap of 12.9 eV is DD-RSH-CAM's by our DFT code. DD-RSH-CAM's share of exact exchange falls from 100% at short range to 44% at long range, which is the inverse of the crystal's electronic permittivity, and is half way between at 0.3 Å.", "As the Fermi level rises through the gap, the defect's charge goes from +1 to −1. (+1/−1) lies 8.79 eV above the valence-band top and 4.09 eV below the conduction-band bottom. It takes more than one electron at once (negative U), and there the charge 0 lies 0.48 eV higher.", "Counting from the valence-band top, the study from r²SCAN's energies, in HSE06's gap of 8.6 eV, has (+1/−1) at 5.25 eV. That puts (+1/−1) 3.31 eV below HSE06's conduction-band bottom.", "At a charge of +1, it has 6 F at 1.75 Å, where Ge had 6 F at 1.80 Å. At a charge of −1, it has 6 F at 2.01 to 2.07 Å, where Ge had 6 F at 1.80 Å.", "At a charge of −1, DD-RSH-CAM leaves a force of 0.8 eV/Å, net of any in the perfect cell, on an atom, so that state might gain up to some tenths of an eV by relaxing."]}, "run_times": {"this_property": ["Our DFT code, r²SCAN DFPT permittivity and Born charges with their ground state (8 atoms, 100 k-points, further k-points of its own for the field's response): 12 s on 4 vCPUs (AMD EPYC).", "Our DFT code, RPA@r²SCAN dielectric matrix at one q-point with its ground state (8 atoms, 2×2×2 k-mesh, 992 empty bands, 150 eV screening cutoff): 9 s on 16 vCPUs (AMD EPYC).", "Our DFT code, DD-RSH-CAM single point (8 atoms, 54 k-points): 17 s on 16 vCPUs (AMD EPYC).", "Our DFT code, r²SCAN single point (8 atoms, 100 k-points): 8 s on 4 vCPUs (AMD EPYC).", "Our DFT code, HSE06 single point (8 atoms, 54 k-points): 12 s on 16 vCPUs (AMD EPYC).", "Our DFT code, r²SCAN single point with band energies (8 atoms, 160 k-points, bands at 4 k-points): 9 s on 4 vCPUs (AMD EPYC).", "Our DFT code, r²SCAN DFPT Γ-point phonons, permittivity and Born charges with their ground state (8 atoms, 100 k-points, further k-points of its own for the field's response): 12 s on 16 vCPUs (AMD EPYC).", "pydefect, finite-size charge corrections, 11 runs: 2 to 3 s each on 4 vCPUs (AMD EPYC), summing to 30 s.", "Its runs, timed or not, include those on the perfect crystal, and the semilocal search for the defect's structures."]}}